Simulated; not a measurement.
{"formula": "Fe2RhCu", "space_group": "Cmmm", "property": "relaxed structure and formation energy", "method": {"name": "r²SCAN", "program": "dft", "known_error": "On magnetic metals in our tests, it missed measured formation enthalpies by 0.08 eV per atom and volumes by 2% on average. Its competing phases and elements may have used any of our builds. Put on one zero, their energies agreed within 0.13 meV per atom in nine of ten, but about one magnetic run in fifty ended in another state."}, "notes": ["A learned potential took the relaxation's first steps, and DFT finished it. No distortion of lower symmetry was looked for, except any that an order of spins or orbitals brings, so the crystal may be unstable against one.", "The hull is built from a list of measured and predicted phases of these elements, in the same method. Most of those were relaxed by a learned potential and then loosely by DFT, which in a few left the potential's cell as it was.", "In our tests the cohesive energies of 22 transition metals missed by 0.4 eV per atom on average, and a compound carries its elements' errors in proportion.", "The states at the Fermi level are averaged over about 0.1 eV.", "The formation energy is relative to ferromagnetic bcc Fe, fcc Rh and fcc Cu.", "Our list of phases has no other structure of this formula, so none was compared.", "r²SCAN puts the magnetic metals Cr, Fe and Co too low in energy beside many of their compounds, so one that has been made can seem unstable, most of all where that element is among its competing phases. In our tests, the formation energies of CoSb, Co₂P, Zr₂Co, HfCo₂, FeGe, FeSi and Cr₃Si lay about 0.1 to 0.2 eV per atom above measured ones, but those of Pt's alloys with Cr or Fe (CrPt₃, FePt, FePt₃ and Fe₃Pt) lay about as far below.", "The calculation leaves out spin–orbit coupling, which is strong on Rh, and can change or remove the moments, and with them the order and any gap.", "r²SCAN can give a metal moments that are too large, or that the real one lacks, and can choose the wrong order."], "values": {"formation_energy_eV_per_atom": -0.024, "energy_above_hull_meV_per_atom": 123, "cohesive_energy_eV_per_atom": 4.69, "band_gap_eV": 0.0, "states_at_fermi_level_per_eV_per_atom": 0.56, "unenhanced_sommerfeld_coefficient_mJ_per_K2_per_mol_of_atoms": 1.33, "density_g_per_cm3": 9.1, "volume_Å3_per_atom": 12.68, "magnetic_order": "ferromagnetic", "kind_of_order_is_decided_in_this_method": true, "net_moment_μB_per_formula_unit": 6.89, "dimensions_of_bonding": 3, "is_polar": false, "nearest_neighbours_Å": {"Fe–Cu": 2.59, "Fe–Rh": 2.59}, "neighbours": {"Fe": "4 Cu at 2.59 Å, 4 Rh at 2.59 Å and 4 Fe (2 at 2.60 and 2 at 2.76 Å) [cuboctahedron]", "Rh": "8 Fe at 2.59 Å, 2 Cu at 2.60 Å and 2 Rh at 2.76 Å [cuboctahedron]", "Cu": "8 Fe at 2.59 Å, 2 Rh at 2.60 Å and 2 Cu at 2.76 Å [cuboctahedron]"}, "lowest_mixture_of_other_formulas": [{"formula": "Fe5Rh3", "space_group": "Cmmm", "share_of_atoms": 0.5, "formation_energy_eV_per_atom": -0.212, "structure_is_from": "Alexandria"}, {"formula": "Fe3Rh", "space_group": "P4/mmm", "share_of_atoms": 0.25, "formation_energy_eV_per_atom": -0.165, "structure_is_from": "Alexandria"}, {"formula": "Cu", "share_of_atoms": 0.25}], "energy_above_that_mixture_meV_per_atom": 123}, "structure": {"cell": {"a": 5.207, "b": 7.065, "c": 2.758}, "sites": [["Fe", "4e", 0.25, 0.25, 0], ["Rh", "2c", 0.5, 0, 0.5], ["Cu", "2d", 0, 0, 0.5]], "relaxed_in": "r²SCAN", "before_relaxation": {"source": "a calculated one from the Alexandria database", "space_group": "Cmmm", "cell": {"a": 5.207, "b": 7.346, "c": 2.654}, "sites": [["Fe", "4e", 0.25, 0.25, 0], ["Rh", "2c", 0.5, 0, 0.5], ["Cu", "2d", 0, 0, 0.5]]}}, "run_times": {"relaxation_and_ground_state": ["The learned potential PET-OMat, first guess at the structure, which DFT may not use (4 atoms): 7 s on 4 vCPUs (AMD EPYC).", "r²SCAN single point, 13 runs: from 7 s (4 atoms, 225 k-points, spin-polarised) to 28 s (8 atoms, 7×7×7 k-mesh, spin-polarised, light settings) on 4 vCPUs (Intel Xeon), summing to 4.0 min.", "r²SCAN single point, 3 runs (spin-polarised): from 6 s (16 atoms, 160 k-points, light settings) to 10 s (8 atoms, 1,008 k-points) on 16 vCPUs (AMD EPYC), summing to 23 s.", "r²SCAN relaxation (4 atoms, 686 k-points, spin-polarised, 8 steps): 34 s on 4 vCPUs (Intel Xeon).", "r²SCAN relaxation, 4 runs (spin-polarised): from 21 s (8 atoms, 360 k-points, 6 steps) to 59 s (8 atoms, 1,008 k-points, 5 steps) on 16 vCPUs (Intel Xeon), summing to 2.2 min.", "r²SCAN single point with band energies (4 atoms, 4,056 k-points, bands at 659 k-points, spin-polarised): 23 s on 16 vCPUs (Intel Xeon).", "Together these used 66 vCPU-minutes."]}}